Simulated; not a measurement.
{"formula": "RhSbSe", "space_group": "P2_13", "property": "point defect", "of": {"defect": "Sb vacancy"}, "method": {"name": "DD-RSH-CAM supercell at one k-point, with the atoms held where r²SCAN left them after a search in PBEsol, and corrected for its size", "program": "VASP 6.6.1, with our DFT code for the band gap and the permittivities, our DFT code for the step to the valence-band top, and pydefect 0.10.1 for the correction", "known_error": "This sort of defect wasn't checked systematically, but donors' levels deeper than 0.1 eV were 0.4 eV from measured ones on average, and anion vacancies' 0.2 eV. Any check of this hybrid's levels against measurement, here or in the notes, used r²SCAN's step from the supercell's highest filled level to the valence-band top. None was repeated with the hybrid's own step, which is used here. That step is calculated in our DFT code, and is taken to be the same in VASP."}, "notes": ["This method has missed carriers that trap themselves on low-spin Co in its oxides, so it may miss one on Rh here, and a level near a band edge may in truth be deeper."], "caution": "Some of these results are doubtful; see the notes after them.", "values": {"host_band_gap_eV": 1.01, "stable_charges": null, "transition_levels": [{"charges": "+1/0", "above_valence_band_eV": 0.34, "below_conduction_band_eV": 0.67}, {"charges": "0/-2", "above_valence_band_eV": null, "below_conduction_band_eV": null}]}, "structure": {"cell": {"a": 6.224}, "sites": [["Rh", "4a", 0.2539, 0.2539, 0.2539], ["Sb", "4a", 0.6271, 0.6271, 0.6271], ["Se", "4a", 0.8713, 0.8713, 0.8713]], "relaxed_in": "r²SCAN", "starting_structure": "a calculated one from the Materials Project"}, "ground_state": {"method": "r²SCAN", "program": "our DFT code", "energy_above_hull_meV_per_atom": 0, "magnetic_order": "none"}, "notes_on_the_results": {"notes": ["Charges from +3 to −3 were calculated, in a supercell of 48 atoms whose images lie 10.8 Å apart. There, at one mean-value k-point, away from Γ, VASP relaxed 23 defect structures with PBEsol, and then, with r²SCAN, the best at each charge that the defect held. A relaxation stops, often at its first step in the second functional, once it is predicted to gain under 4 meV more in the first or 8 meV in the second, and that gain is counted. One that runs out of steps may have up to 50 meV left. The size correction (after Kumagai and Oba) uses a static permittivity of 25.", "VASP then ran DD-RSH-CAM on six of the defect's structures and on the perfect cell, with the atoms held. Those are the states that were stable in r²SCAN or might become so, and the hybrid hasn't tested any other charge. The valence-band top is the perfect cell's highest level, moved by DD-RSH-CAM's own step from its k-point to the true top, and the gap of 1.0 eV is DD-RSH-CAM's by our DFT code. These values leave out spin–orbit coupling, which narrows the ground state's gap by 0.05 eV. The step from the perfect cell's highest filled level to the valence-band top is 0.36 eV, by two DD-RSH-CAM runs in our DFT code on r²SCAN's structures: the perfect supercell at its one k-point, and the crystal's own cell on a k-mesh. Having only one k-point shifts that level, usually downwards through the exact exchange, and counting the step from it cancels that error. DD-RSH-CAM's share of exact exchange falls from 100% at short range to 5% at long range, which is the inverse of the crystal's electronic permittivity, and is half way between at 0.4 Å. Where a band edge is made of d levels whose shell isn't full, DD-RSH-CAM's gap can be far too wide: by 1 to 3 eV in the monoxides from MnO to NiO (Liu et al., 2020, J. Phys.: Condens. Matter 32, 015502). In our tests it is 0.7 eV too wide in TiO₂, whose shell is empty, and in LiCoO₂, whose cobalt has no moment, it is 6.5 eV where HSE06 gives 4.2.", "At a charge of −1 it was run only without spin, between two states that have spin. So a lower state there may have been missed, and the level that skips it isn't settled.", "A carrier that is widely spread in r²SCAN isn't shown to be localised in the hybrid. In so small a cell its exchange with itself and the size correction then make its level too deep, so that isn't settled.", "The level (+1/0) lies 0.34 eV above the valence-band top and 0.67 eV below the conduction-band bottom. (0/−2) isn't settled, and came out 0.55 eV above the valence-band top and 0.46 eV below the conduction-band bottom. It takes more than one electron at once (negative U), and there the charge −1 lies 0.17 eV higher.", "Counting from the valence-band top, the study from r²SCAN's energies, in HSE06's gap of 1.2 eV, has (+1/0) at 0.63 eV; (0/−1) at 0.86 eV; (−1/−2) at 0.94 eV. That puts (+1/0) 0.56 eV, (0/−1) 0.34 eV and (−1/−2) 0.25 eV below HSE06's conduction-band bottom.", "At a charge of +1, its 3 nearest Rh (at first 2.61 Å away) move about 0.1 Å outwards, and its nearest Se (at first 2.63 Å away) moves about 0.35 Å inwards. At a charge of 0, with one unpaired electron and 66% of the atoms' spin on two Rh, its 3 nearest Rh (at first 2.61 Å away) move about 0.1 Å outwards, and its nearest Se (at first 2.63 Å away) moves about 0.3 Å inwards. At a charge of −2, with one unpaired electron and 78% of the atoms' spin on three Rh, its 3 nearest Rh (at first 2.61 Å away) move about 0.05 Å outwards, and its nearest Se (at first 2.63 Å away) moves about 0.2 Å inwards.", "In DD-RSH-CAM some of the charge is in a band at a charge of −3, so that state is left out.", "In r²SCAN another spin lay about as low at a charge of −1 and −2. The hybrid wasn't run with that spin, so such a charge may be more stable than it seems here.", "Separate calculations, on this crystal or similar ones, suggest that, at a charge of +3 or +2, the vacancy may have a lower structure than this search found, in which an atom of another element has left its own site for the empty one. So the values that this is estimated to change most aren't given, and others may be off by some tenths of an eV. The other values and notes are for the structures that were found, which may persist behind a barrier that wasn't calculated.", "The remaining notes are on the crystal's structure and ground state.", "Without spin–orbit coupling, a narrow gap in r²SCAN of a compound of Sb, Te, Hg or Tl can be too wide as well as too narrow."]}, "run_times": {"this_property": ["Our DFT code, r²SCAN DFPT permittivity and Born charges with their ground state (12 atoms, 5×5×5 k-mesh, further k-points of its own for the field's response): 32 s on 16 vCPUs (AMD EPYC).", "Our DFT code, RPA@r²SCAN dielectric matrix at one q-point with its ground state (12 atoms, 4 k-points, 1,006 empty bands, 150 eV screening cutoff): 22 s on 16 vCPUs (AMD EPYC).", "Our DFT code, DD-RSH-CAM single point, 2 runs (12 atoms, 54 k-points): 61 to 65 s each on 16 vCPUs (AMD EPYC).", "Our DFT code, DD-RSH-CAM's screened stand-in single point with band energies (12 atoms, 54 k-points, bands at 5 k-points): 2.5 min on 16 vCPUs (AMD EPYC).", "Our DFT code, HSE06 single point with band energies (12 atoms, 54 k-points, bands at 5 k-points): 1.7 min on 16 vCPUs (AMD EPYC).", "Our DFT code, HSE06 single point (12 atoms, 54 k-points): 33 s on 16 vCPUs (AMD EPYC).", "Our DFT code, r²SCAN single point with band energies (12 atoms, 5×5×5 k-mesh, bands at 4 k-points): 10 s on 4 vCPUs (AMD EPYC).", "Our DFT code, r²SCAN DFPT Γ-point phonons, permittivity and Born charges with their ground state (12 atoms, 5×5×5 k-mesh, further k-points of its own for the field's response): 73 s on 16 vCPUs (AMD EPYC).", "pydefect, finite-size charge corrections, 34 runs: 2 to 4 s each on 4 vCPUs, summing to 84 s.", "Our DFT code, DD-RSH-CAM single point of the perfect supercell for the step to the valence-band top (48 atoms, 1 k-point): 49 s on 16 vCPUs (Intel Xeon).", "Our DFT code, DD-RSH-CAM single point with band edges for the step to the valence-band top (12 atoms, 64 k-points): 68 s on 16 vCPUs (Intel Xeon).", "Its runs, timed or not, include those on the perfect crystal, and the semilocal search for the defect's structures."]}}